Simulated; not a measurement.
{"step": "Ga–O + NH₃ → Ga–NH₂ + H–O", "site": "one of the stack's own Ga–O bonds", "place": "0.0 Å into the β-Ga₂O₃ from interface 1, β-Ga₂O₃(-201) under amorphous SiO₂", "stack": "amorphous SiO₂ on β-Ga₂O₃(-201)", "series": ["the reactions of one bond (at Ga58–O185, one of the stack's own Ga–O bonds) in a stack of amorphous SiO₂ on β-Ga₂O₃(-201), by the reagent"], "model": "The clean cell has 249 atoms and is 10.6 × 10.6 Å in the plane. It repeats 14 Å of β-Ga₂O₃ and 13 Å of amorphous SiO₂, with no vacuum. The periodic stack has 14 Å of β-Ga₂O₃(-201), at its own lattice, and 13 Å of amorphous SiO₂, with two abrupt interfaces and no hydrogen. The glass was melted and quenched between the crystal's faces, with springs to keep the crystal whole, on the learned potential NEP89, and then annealed on the learned potential PET-MAD, while a restraint kept the layers from polarising along the normal. This one was chosen from 8 that r²SCAN relaxed, by their energies, gaps, built-in fields and odd coordinations. r²SCAN aged it by keeping whichever of 210 local disturbances lowered it, and relaxed its atoms and its period. In r²SCAN its highest filled orbital is a tail state, mostly on one O atom. It is one model of many possible local structures. In HSE06 the clean stack has filled states on O up to 0.4 eV over the crystal's valence edge, which can take a hole from a defect.", "method": "Plane-wave PAW DFT in our DFT code, with waves that fade out about a cutoff of 510 eV and end at 561, the one k-point (¼, ¼, ¼) and 0.01 eV of Gaussian smearing. A model of springs sketched routes for this step, with its possible partners and the sides from which they meet. A learned potential followed those, and proposed 2 routes. The meta-GGA r²SCAN took a single point at each one's top, and relaxed the ends of the lowest 1, with all atoms free in a fixed lattice. It ran a climbing-image nudged elastic band of five inner images on 1 of them. The screened hybrid HSE06 then relaxed that route's ends and band again. The values in the double range-separated hybrid HISS are single points on HSE06's structures. The values in r²SCAN+rVV10 and the GGA RPBE are single points on r²SCAN's structures. The periodic images of each stage's fitted dipole are removed by this study's own model of layered dielectrics. Every functional's start, top and end were solved with a search for lower electronic states. This is one step at one site of one model, and another mechanism can be lower. The energies have no vibrations, tunnelling or temperature.", "known_errors": "Against 10 measured activation energies of H₂'s reaction with dangling bonds and of the H's loss, with zero-point terms, HSE06 was 0.35 eV off on average (16% of their size). That missed our marks, but beat predicting no change between like cases. The others' mean misses were: HISS 0.36 eV (17%), r²SCAN 0.39 eV (18%). At the Si and Ge of a channel, its barriers counted from H₂ in the gas were on average 0.33 eV too low (21%), and its energies to free an H atom 0.48 eV too high (18%). Some of the measured barriers count from H₂ dissolved in the oxide, which could move that first error by 0.1 eV (6%) either way. Those are all in Si, SiGe, SiC or SiO₂, and no other material's, passivant's or step's energy was checked. In 162 cases drawn at random, a wider search from another seed found a top over 0.1 eV lower in r²SCAN for 11, by up to 1.05 eV (65% of its barrier). In 124 cases, VASP's r²SCAN barrier on the same structures differed by 0.01 eV on average (0.9%).", "notes": ["In HSE06 the program warned that an end may lie above its minimum, which would make the barrier from it too low.", "In HSE06 the path from the end has to climb at least 1.22 eV out of a well past the top, which is more than its barrier. So no rate is given that way.", "In HSE06 the path passes a well of at least 1.22 eV, so it is more than one step, and only one of its tops was climbed.", "In HSE06 the path dips at least 1.12 eV under its start on that side of the top, so the barrier from that dip is higher."], "conventions": "The reaction energy is the end's less the start's. Each is this route's own local minimum, with the reactants or the products side by side, and their lowest form can lie well under it. Atoms keep their numbers in the clean stack, but for added ones and the site's own H, which follow those, and z runs across the layers. Each near atom is given in one periodic image, so a bond may cross the cell's edge. An IAO charge is an atom's charge in our DFT code's intrinsic atomic orbitals.", "bonds_in_HSE06": {"broken": ["Ga58–O185", "Ga59–O220", "N250–H253"], "formed": ["Ga58–N250", "Ga59–O224", "O185–H253"]}, "barrier_eV": {"HSE06": 0.69, "HISS": 0.72, "r²SCAN": 0.73, "r²SCAN+rVV10": 0.72, "RPBE": 0.67}, "reverse_barrier_eV": {"HSE06": 0.24, "HISS": 0.11, "r²SCAN": 0.34, "r²SCAN+rVV10": 0.37, "RPBE": 0.65}, "reaction_energy_eV": {"HSE06": 0.45, "HISS": 0.61, "r²SCAN": 0.39, "r²SCAN+rVV10": 0.35, "RPBE": 0.02}, "eV over the neutral site alone and NH₃ in the gas": {"start": {"HSE06": 0.44, "HISS": 0.18, "r²SCAN": 0.27, "r²SCAN+rVV10": 0.01, "RPBE": 1.57}, "top": {"HSE06": 1.13, "HISS": 0.91, "r²SCAN": 1.01, "r²SCAN+rVV10": 0.73, "RPBE": 2.24}, "end": {"HSE06": 0.89, "HISS": 0.79, "r²SCAN": 0.66, "r²SCAN+rVV10": 0.36, "RPBE": 1.59}}, "agreement_of_the_functionals": {"spread_of_the_barrier": "0.06 eV, or 9% of HSE06's barrier", "all_give_the_reaction_energy_one_sign": true}, "paths": {"HSE06": {"distance_along_it_angstrom": [0.0, 1.38, 4.04, 5.6, 8.47, 9.94, 11.53], "uncorrected_energy_eV": [0.0, 0.1, -1.12, -0.68, -0.55, 0.69, 0.45], "lengths_angstrom": {"Ga58–O185": [1.97, 2.33, 2.68, 2.68, 2.49, 2.55, 2.58], "Ga58–N250": [3.27, 3.69, 3.98, 3.79, 3.65, 2.85, 2.12], "Ga59–O220": [2.17, 2.21, 2.55, 2.26, 2.23, 2.64, 2.8], "Ga59–O224": [2.44, 2.28, 2.17, 2.22, 2.2, 2.13, 2.11], "O185–H253": [1.54, 0.96, 0.96, 0.97, 0.97, 0.96, 0.97], "N250–H253": [1.04, 1.94, 3.23, 3.1, 2.89, 2.62, 2.67]}}, "r²SCAN": {"distance_along_it_angstrom": [0.0, 1.02, 1.8, 2.72, 3.73, 4.73, 5.6], "uncorrected_energy_eV": [0.0, 0.1, 0.46, 0.73, 0.61, 0.44, 0.39], "lengths_angstrom": {"Ga58–O185": [1.97, 2.01, 2.29, 2.34, 2.45, 2.52, 2.57], "Ga58–N250": [3.26, 3.1, 3.0, 2.9, 2.58, 2.17, 2.12], "Ga59–O220": [2.16, 2.21, 2.24, 2.24, 2.3, 2.39, 2.68], "Ga59–O224": [2.44, 2.36, 2.26, 2.25, 2.2, 2.15, 2.11], "O185–H253": [1.54, 1.49, 1.11, 0.97, 0.97, 0.97, 0.97], "N250–H253": [1.04, 1.05, 1.34, 2.02, 2.49, 2.63, 2.68]}}}, "hydrogen's_vibrations_in_r²SCAN": {"moving_atoms_with_all_others_held": ["H253"], "harmonic_modes_per_cm": {"start": [1123, 1408, 2817], "top": [350, 875, 3583], "end": [534, 980, 3467]}, "note": "The top's unstable mode needs atoms that are held here, so it isn't among these, and the top's zero-point term keeps a mode too many.", "zero_point_energy_to_add_eV": {"barrier": {"H": -0.033, "D": -0.024}, "reverse_barrier": {"H": -0.011, "D": -0.008}, "reaction_energy": {"H": -0.023, "D": -0.016}}}, "rates": {"about": "Estimates as (kT/h) exp(−barrier/kT), with any zero-point term above, and with no entropy or tunnelling. They are for atoms that already lie as at that end, so the supply of a reactant isn't in them. A barrier under 0.15 eV has none, nor has a path with no top between its ends, or an end that is held or that lies over a dip. The isotope ratio is from the harmonic partition functions of the modes above. An error of 0.1 eV is a factor of 18 at 125 °C, and of 6 at 400 °C.", "forward at 125 °C": {"log10_per_second": {"r²SCAN": 4.1, "r²SCAN+rVV10": 4.2, "RPBE": 4.9}, "spread_in_decades": 0.8, "rate_over_that_with_D_for_every_moving_H": 1.1}, "forward at 400 °C": {"log10_per_second": {"r²SCAN": 7.9, "r²SCAN+rVV10": 8.0, "RPBE": 8.4}, "spread_in_decades": 0.5, "rate_over_that_with_D_for_every_moving_H": 1.0}, "reverse at 125 °C": {"log10_per_second": {"r²SCAN": 8.8, "r²SCAN+rVV10": 8.4, "RPBE": 4.8}, "spread_in_decades": 4.0, "rate_over_that_with_D_for_every_moving_H": 1.0}, "reverse at 400 °C": {"log10_per_second": {"r²SCAN": 10.7, "r²SCAN+rVV10": 10.5, "RPBE": 8.4}, "spread_in_decades": 2.3, "rate_over_that_with_D_for_every_moving_H": 1.0}}, "electrons_in_HSE06": {"gap of β-Ga₂O₃, eV": 4.19, "start": {"iao_charges": {"N250": -0.74, "H251": 0.32, "H252": 0.32, "H253": 0.34, "Ga58": 1.16, "O185": -0.9}, "localised orbitals over the valence edge of β-Ga₂O₃": [{"eV": 0.09, "spin": "both", "filling": 1.0, "largest_shares": {"O185": 0.23, "O149": 0.16, "O203": 0.14, "O110": 0.05}}, {"eV": 0.48, "spin": "both", "filling": 1.0, "largest_shares": {"O138": 0.43, "O185": 0.28, "O95": 0.08}}]}, "top": {"iao_charges": {"N250": -0.89, "H251": 0.31, "H252": 0.28, "H253": 0.4, "Ga58": 1.17, "O185": -0.8}, "localised orbitals over the valence edge of β-Ga₂O₃": [{"eV": 1.47, "spin": "both", "filling": 1.0, "largest_shares": {"N250": 0.58}}]}, "end": {"iao_charges": {"N250": -0.8, "H251": 0.32, "H252": 0.29, "H253": 0.4, "Ga58": 1.13, "O185": -0.81}}}, "ends_in_HSE06": {"start": [{"atom": "N250", "bonds_angstrom": {"H251": 1.006, "H252": 1.007, "H253": 1.04, "Ga57": 1.889}, "bond_angles_degrees": [103.8, 108.3, 108.6, 110.2, 112.3, 113.4]}, {"atom": "H251", "bonds_angstrom": {"N250": 1.006}}, {"atom": "H252", "bonds_angstrom": {"N250": 1.007}}, {"atom": "H253", "bonds_angstrom": {"N250": 1.04}}, {"atom": "Ga58", "bonds_angstrom": {"O203": 1.845, "O145": 1.87, "O138": 1.901, "O149": 1.938, "O185": 1.969}}, {"atom": "O185", "bonds_angstrom": {"Si152": 1.58, "Ga58": 1.969}, "bond_angles_degrees": [143.4]}], "end": [{"atom": "N250", "bonds_angstrom": {"H252": 1.001, "H251": 1.017, "Ga57": 1.888, "Ga58": 2.116}, "bond_angles_degrees": [86.2, 105.8, 108.0, 110.2, 119.7, 124.6]}, {"atom": "H251", "bonds_angstrom": {"N250": 1.017}}, {"atom": "H252", "bonds_angstrom": {"N250": 1.001}}, {"atom": "H253", "bonds_angstrom": {"O185": 0.969}}, {"atom": "Ga58", "bonds_angstrom": {"O203": 1.877, "O149": 1.911, "O145": 1.938, "O138": 1.951, "N250": 2.116}}, {"atom": "O185", "bonds_angstrom": {"H253": 0.969, "Si152": 1.627}, "bond_angles_degrees": [117.1]}]}, "near_atoms_in_HSE06_angstrom": {"start": {"H253": [0.17, 0.87, -0.48], "O185": [-0.21, -0.47, -1.13], "H252": [1.35, 2.05, -0.28], "O198": [-1.05, 1.13, 1.54], "Si152": [1.11, -1.31, -1.33], "O203": [-2.65, 0.07, -0.33], "N250": [0.4, 1.88, -0.58], "Si171": [-2.58, 0.69, 1.1], "O246": [2.35, -0.38, -0.76], "O235": [0.82, -2.73, -0.59], "Ga58": [-1.9, 0.05, -2.01], "Ga57": [0.12, 2.22, -2.42], "O138": [-1.07, -0.99, -3.37], "Si169": [-0.64, 2.35, 2.51], "H251": [-0.22, 2.4, 0.01], "O132": [1.26, 1.08, -3.24], "O129": [1.62, -1.68, -2.88], "O205": [-0.09, 3.53, 1.5], "O145": [-1.61, 1.78, -2.66], "O245": [2.33, 3.53, 0.12], "O196": [-3.5, 2.03, 1.29], "Si158": [3.73, 0.32, -1.28], "Ga52": [0.6, -0.48, -4.15], "Si181": [1.13, 4.38, 0.82], "O247": [3.98, 1.83, -0.74], "O149": [-3.66, -0.28, -2.74], "Si180": [3.83, 2.93, 0.43], "O220": [-4.15, -2.32, -0.1], "O144": [0.49, 3.97, -2.66], "Ga59": [-4.25, -1.87, -2.22], "O224": [4.85, -0.67, -0.68], "O227": [0.16, -5.21, -0.26], "Ga48": [-2.67, 2.9, -3.84], "O125": [-2.27, 4.62, -3.02]}, "top, those over 0.1 Å from the start": {"H253": [0.0, 0.0, 0.0], "O185": [0.17, -0.16, -0.94], "H252": [-0.36, 2.0, 0.11], "O198": [-0.95, 0.91, 1.56], "Si152": [1.28, -1.32, -1.26], "O203": [-2.48, -0.12, -0.4], "N250": [-0.72, 2.42, -0.71], "Si171": [-2.48, 0.5, 1.05], "O246": [2.63, -0.61, -0.7], "Ga58": [-2.03, 0.31, -2.11], "Ga57": [0.04, 2.3, -2.34], "O138": [-0.99, -0.95, -3.07], "Si169": [-0.62, 2.18, 2.53], "H251": [-1.3, 3.22, -0.53], "O132": [1.27, 1.17, -3.11], "O205": [-0.12, 3.42, 1.61], "O145": [-1.57, 1.77, -3.12], "O245": [2.21, 3.24, 0.04], "O196": [-3.44, 1.81, 1.24], "Si158": [3.89, 0.24, -1.29], "Ga52": [0.57, -0.36, -4.06], "Si181": [1.05, 4.16, 0.73], "O247": [4.12, 1.71, -0.72], "O149": [-3.72, -0.11, -2.84], "Si180": [3.74, 2.8, 0.42], "O220": [-4.09, -2.4, 0.2], "O144": [0.5, 4.01, -2.8], "Ga59": [-4.34, -1.7, -2.33], "O224": [5.1, -0.77, -0.8], "Ga48": [-2.7, 3.03, -3.99]}, "end, those over 0.1 Å from the start": {"H253": [0.03, 0.06, 0.05], "O185": [0.24, -0.08, -0.88], "H252": [-0.93, 2.14, -0.07], "O198": [-0.94, 0.81, 1.46], "Si152": [1.29, -1.27, -1.23], "O203": [-2.5, -0.33, -0.39], "N250": [-1.27, 2.15, -1.01], "Si171": [-2.5, 0.35, 1.03], "O246": [2.68, -0.62, -0.68], "O235": [0.72, -2.63, -0.54], "Ga58": [-2.01, 0.45, -2.03], "Ga57": [-0.04, 2.31, -2.44], "O138": [-0.98, -0.87, -3.03], "Si169": [-0.57, 2.1, 2.39], "H251": [-1.91, 2.93, -1.11], "O132": [1.27, 1.21, -3.09], "O129": [1.62, -1.58, -2.82], "O205": [-0.1, 3.27, 1.34], "O145": [-1.55, 1.76, -3.38], "O245": [2.26, 3.28, -0.03], "O196": [-3.42, 1.69, 1.18], "Si158": [3.92, 0.22, -1.28], "Ga52": [0.57, -0.32, -4.04], "Si181": [1.11, 4.18, 0.7], "O247": [4.17, 1.7, -0.72], "O149": [-3.7, 0.0, -2.81], "Si180": [3.77, 2.8, 0.4], "O220": [-4.1, -2.42, 0.34], "Ga59": [-4.3, -1.62, -2.34], "O224": [5.14, -0.79, -0.78], "Ga48": [-2.68, 3.08, -4.07], "O125": [-2.26, 4.72, -3.06]}}, "run_times": ["r²SCAN relaxation in our DFT code (249 atoms): 51 s on 16 vCPUs (AMD EPYC).", "r²SCAN single point with a search for lower states in our DFT code (249 atoms): 101 s on 16 vCPUs (AMD EPYC).", "sketches of the reaction's routes from a model of springs: 3 s on 2 vCPUs (Intel Xeon).", "searches for saddles and their ends with a learned potential, and not DFT (253 atoms): 156 s on one shared H100.", "r²SCAN single point in our DFT code, 2 runs (253 atoms): 61 to 82 s each on 16 vCPUs (AMD EPYC, Intel Xeon 6975P-C).", "r²SCAN relaxation of a reaction's end in our DFT code, 2 runs (253 atoms): 187 to 209 s each on 16 vCPUs (AMD EPYC 9755).", "r²SCAN elastic band in our DFT code (253 atoms): 42 s on one H100.", "r²SCAN single point with a search for lower states in our DFT code, 3 runs (253 atoms): 12 s each on one H100.", "HSE06 relaxation in our DFT code (249 atoms): 293 s on 16 vCPUs (AMD EPYC).", "HSE06 single point with a search for lower states in our DFT code (249 atoms): 37 s on one H200.", "HSE06 relaxation of a reaction's end in our DFT code, 2 runs (253 atoms): 15 to 17 s each on one H100.", "HSE06 elastic band in our DFT code (253 atoms): 162 s on one H100.", "HSE06 single point with a search for lower states in our DFT code, 3 runs (253 atoms): 36 to 37 s each on one H100.", "HISS single point with a search for lower states in our DFT code, 4 runs (249 to 253 atoms): 54 to 61 s each on one H100.", "RPBE single point with a search for lower states in our DFT code, 3 runs (253 atoms): 11 s each on one H100.", "RPBE single point with a search for lower states in our DFT code (249 atoms): 153 s on 16 vCPUs (Intel Xeon).", "r²SCAN+rVV10 single point with a search for lower states in our DFT code, 3 runs (253 atoms): 11 to 12 s each on one H100.", "r²SCAN+rVV10 single point with a search for lower states in our DFT code (249 atoms): 170 s on 16 vCPUs (Intel Xeon).", "r²SCAN displacements of hydrogen in our DFT code, 3 runs (253 atoms): 267 to 313 s each on 16 vCPUs (Intel Xeon 6975P-C)."]}